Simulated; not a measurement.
{"formula": "BiBr3", "space_group": "C2/m", "property": "dielectric response", "method": {"name": "r²SCAN perturbation theory for the field, and r²SCAN+rVV10 finite displacements for the vibrations, at 0 K", "program": "dft", "known_error": "In our tests of r²SCAN on salts of Pb or Bi, without spin–orbit coupling, the static permittivity was typically 17% from the measured one and up to 68% (12 crystals), and no electronic permittivity under 10 was compared with a measurement."}, "notes": ["The indices and the reflectance, at normal incidence, hold well below the gap and above the vibrations, and the polarisability is by Clausius and Mossotti's relation. A single permittivity is a mean over directions, and the single index and the reflectance follow from the mean electronic permittivity. The principal indices are listed lowest first, and the birefringence is their spread.", "Tensors have x along a and y in the plane of a and b, and a Born tensor is that of the atom at its site's listed position, with a row for each direction of the field. An element's sites are numbered in the structure's order.", "The listed frequencies are harmonic, at Γ and transverse, with each degenerate set given once. Stability away from Γ wasn't calculated.", "The remaining notes are on the crystal's structure and ground state.", "Without spin–orbit coupling, the gap in r²SCAN+rVV10 of a compound of Pb, Bi or Po can be far wider than the real one, as it is in PbTe and Bi₂Te₃.", "With spin–orbit coupling a gap in r²SCAN+rVV10 is usually too narrow, so it needn't be nearer the real one than the gap without."], "structure": {"cell": {"a": 7.133, "b": 12.35, "c": 6.825, "beta": 110.19}, "sites": [["Bi", "4g", 0, 0.1664, 0], ["Br", "4i", 0.2428, 0, 0.2622], ["Br", "8j", 0.2463, 0.1697, 0.7439]], "relaxed_in": "r²SCAN+rVV10", "starting_structure": "a calculated one from the Materials Project"}, "values": {"static_permittivity": 11.6, "electronic_permittivity": 4.55, "ionic_permittivity": 7.02, "refractive_index": 2.13, "principal_refractive_indices": [1.967, 2.211, 2.214], "birefringence": 0.248, "reflectance_below_the_gap": 0.131, "electronic_polarisability_Å3_per_formula_unit": 18.3, "static_permittivity_tensor": [[15.1, 0, -0.03], [0, 14.9, 0], [-0.03, 0, 4.78]], "electronic_permittivity_tensor": [[4.89, 0, -0.01], [0, 4.9, 0], [-0.01, 0, 3.87]], "born_charges_e": [{"site": "Bi", "mean": 4.25, "tensor": [[5.04, 0, -0.03], [0, 5.03, 0], [0, 0, 2.67]]}, {"site": "Br1", "mean": -1.42, "tensor": [[-0.7, 0, -0.61], [0, -2.64, 0], [-0.49, 0, -0.92]]}, {"site": "Br2", "mean": -1.41, "tensor": [[-2.17, -0.84, 0.32], [-0.82, -1.19, -0.52], [0.25, -0.43, -0.88]]}], "infrared_active_frequencies_cm-1": [36, 59, 62, 95, 97, 139, 140, 151, 168], "permittivity_that_each_adds": [0.0, 0.06, 0.2, 3.23, 3.0, 0.11, 0.11, 0.01, 0.3], "other_optical_frequencies_cm-1": [36, 41, 44, 62, 65, 69, 70, 123, 127, 148, 150, 154], "highest_polar_longitudinal_frequency_cm-1": 186}, "ground_state": {"method": "r²SCAN+rVV10", "program": "dft", "energy_above_hull_meV_per_atom": 0, "magnetic_order": "none"}, "notes_on_the_results": {"notes": ["Light that passes straight through the layers has indices of 2.211 and 2.214, which differ by 0.003.", "For a field straight across the layers the static permittivity is 4.78. Of the 7.02 that the ions add to the mean permittivity, 3.23 comes from the vibration at 95 cm⁻¹ (kinetic energy 64% Br and 36% Bi) and 3.00 from that at 97 cm⁻¹ (68% Br and 32% Bi). The lowest vibration that adds 0.1 or more is at 62 cm⁻¹ (86% Br and 14% Bi), and adds 0.20. The polar vibrations' mean frequency, weighted by what each adds and taken over inverse squares, is 96 cm⁻¹.", "The lowest optical vibration's kinetic energy is 57% Bi and 43% Br, and the highest one's 54% Br and 46% Bi.", "The structure's symmetry forbids piezoelectricity."]}, "run_times": {"this_property": ["r²SCAN+rVV10 finite-difference Γ-point phonons with their ground state (8 atoms, 36 k-points): 29 s on 16 vCPUs (Intel Xeon).", "r²SCAN DFPT permittivity and Born charges with their ground state (8 atoms, 36 k-points, further k-points of its own for the field's response): 13 s on 16 vCPUs (AMD EPYC).", "Together these used 11 vCPU-minutes."]}}